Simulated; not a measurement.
{"formula": "ZrRu3B2", "space_group": "P6/mmm", "property": "a calculation that gave no result", "of": {"calculation": "magnetocrystalline anisotropy", "settings": {"functional": "r2SCAN", "self-consistent": false}}, "method": {"name": "magnetocrystalline anisotropy, for the crystal as relaxed in r²SCAN", "program": "dft"}, "caution": "The crystal's structure or ground state is in some doubt; see the notes after the results.", "structure": {"cell": {"a": 5.415, "c": 2.969}, "sites": [["Zr", "1a", 0, 0, 0], ["Ru", "3g", 0.5, 0, 0.5], ["B", "2c", "1/3", "2/3", 0]], "relaxed_in": "r²SCAN", "starting_structure": "a calculated one from the Alexandria database"}, "ground_state": {"method": "r²SCAN", "program": "dft", "energy_above_hull_meV_per_atom": 51, "magnetic_order": "antiferromagnetic", "kind_of_order_is_decided_in_this_method": false}, "notes_on_the_results": {"notes": ["The anisotropy is not settled, since the spins' response to spin–orbit coupling could not be solved.", "The remaining notes are on the crystal's structure and ground state.", "The magnetic order is undecided, since the lowest states are too close to rank with confidence. DFT often gives a metal weak moments that the real one lacks, so this one's may not be real."]}, "run_times": {"this_calculation": ["r²SCAN single point with force-theorem magnetic anisotropy, stopped by an error (12 atoms, 256 k-points, spin-polarised): 37 s on 16 vCPUs (AMD EPYC)."]}}